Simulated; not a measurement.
{"material": "amorphous SiO₂/largely crystalline HfO₂ with an oxide layer of 50% Gd and 50% Tm", "family": "dipole layers between amorphous silica and largely crystalline hafnia", "design": {"dopant": "Tm", "codopant": "Gd", "share": 50}, "added_cations_1e14_per_cm2": {"Gd": 3.63, "Tm": 3.63}, "method": "Learned potentials made this structure. NEP89 quenched the two films, and PET-MAD relaxed them, and then, with every mass set to 25 u, melted the middle of the stack at 5000 K, held it at 3200 K for 4.5 ps, cooled it to 1400 K in 9 ps and then to 100 K, and relaxed it. r²SCAN in VASP at 420 eV (PAW, Γ point, dipole correction) then relaxed it for up to 12 steps, towards 0.12 eV/Å. Atoms tagged 0 stayed where the potentials put them, and those tagged 2 moved as one body. A threshold shift is the vacuum step of a blank, which is the same stack with a layer of HfO₂, less this stack's. The learned potential is poor for open 4f shells, so it melted Y in place of Gd, and only the DFT relaxation tells the two apart. There Gd is trivalent, with its 4f electrons held in the core, so their levels are left out of the gap. The learned potential is poor for open 4f shells, so it melted Lu in place of Tm, and only the DFT relaxation tells the two apart. There Tm is trivalent, with its 4f electrons held in the core, so their levels are left out of the gap. Our DFT code has no PAW file of Eu, Gd or Yb with 4f in the core, so VASP calculated these cells. The undoped ones are our DFT code's.", "check_against_measurements": "This method missed its check: for six elements, differences between mean shifts were 0.32 V off, where 0.25 was allowed and predicting no change gives 0.44. That supports a large change's direction, and not its size. The other quantities are unchecked. Measured with Gd alone, in other stacks: about −0.35 V from a cap of unknown dose, though +0.11 V without the gate's silicon overlayer (Caraveo-Frescas et al., Applied Physics Letters, 2012). No measured shift was compared for Tm.", "limits": "There is no silicon channel, gate metal or fixed charge, and the layer was put at the interface by hand. The potentials have no explicit long-range electrostatics. PET-MAD's energies favour large dipoles more than r²SCAN's do, so it probably exaggerates differences between layers. The slab's free faces can set its gap. The melt's height is fixed by an assumed volume for each oxide, which the added thickness mostly repeats.", "note": "This is one small glass. Its step scatters from glass to glass by 0.6 to 1.2 V, depending on the layer, so only the mean of many is a prediction. A state's shares are of its weight inside VASP's PAW spheres, and another division would give other shares.", "caution": "Some of these results are doubtful; see the notes after them.", "zero_of_the_shifts": "The blank only adds HfO₂ to HfO₂, which should shift nothing, yet its vacuum step lies 0.26 ± 0.05 V from that of the stack with no layer, for an unknown cause. So the zero of these shifts is unsure by about that much, and those from the blank were mostly more negative than the measured ones.", "threshold_shift_of_all_cells_V": {"mean": -0.281, "standard_error": 0.082, "cells": 128, "mean_from_the_stack_with_no_layer": -0.016}, "r2SCAN": {"vacuum_step_hafnia_less_silica_eV": -1.826, "slab_gap_eV": 4.042, "highest_filled_state_shares": {"Si": 0.01, "O": 0.95, "Hf": 0.0, "Tm": 0.02, "Gd": 0.02}, "lowest_empty_state_shares": {"Si": 0.0, "O": 0.14, "Hf": 0.85, "Tm": 0.0, "Gd": 0.0}, "threshold_shift_V": 0.865, "largest_force_left_eV_per_angstrom": 0.21, "dopants": {"Gd": {"effective_coordination_number": 4.82, "oxygen_bond_angstrom": 2.288, "share_of_its_oxygens_on_Si": 0.55, "share_of_its_oxygens_on_Hf": 0.45}, "Tm": {"effective_coordination_number": 5.03, "oxygen_bond_angstrom": 2.207, "share_of_its_oxygens_on_Si": 0.71, "share_of_its_oxygens_on_Hf": 0.38}}, "Si_O_Si_bridges": 39, "oxygens_on_one_Si": 18, "O_O_bonds": 0}, "structure_from_the_learned_potentials": {"cell_angstrom": [10.5, 10.5, 29.0], "elements": "Si O Si O O Si Si O Si O O O O Si O Si O O O O Si O Si O O Si Si Si O O O O Si O O Si O O O Si O O O Si O Si O O O O O O O Si Si O O O O O O O Si Si Si O Si O O Si O O Hf Hf Hf Hf Hf O O O Hf Hf O Hf Hf O O O O O O Hf O O O O O O Hf Hf O Hf O O O O O O Hf O O O Hf O Hf O Hf Hf O O O O O Hf O Hf O O O O O Hf Hf O Hf Hf O O O O O O O O Tm Tm O Gd O O Gd Tm O O Gd O Gd O O O O O Tm O", "tags": "11110010100100000000010111100001010100101010001010110011000111111111001122212222211122112112121211111212111212122212112122121212122112212111212211111111111111111111", "positions_angstrom": [[7.235, 4.777, 9.005], [7.789, 5.968, 13.985], [3.673, 1.088, 11.215], [1.44, 6.432, 12.509], [0.617, 8.298, 5.642], [5.634, 7.336, 8.322], [3.719, 9.51, 15.584], [6.863, 6.361, 8.772], [10.369, 7.897, 10.694], [8.092, 10.269, 7.718], [0.619, 5.64, 5.777], [4.986, 8.08, 9.591], [3.835, 1.949, 5.151], [0.667, 4.243, 6.607], [4.625, 6.351, 7.496], [8.202, 0.136, 6.123], [4.425, 3.103, 7.393], [7.179, 9.641, 5.311], [0.771, 4.534, 8.206], [8.822, 2.155, 8.352], [4.677, 1.736, 8.231], [6.142, 4.015, 9.87], [8.435, 2.931, 6.985], [4.194, 10.042, 11.196], [5.266, 8.963, 15.442], [7.289, 1.787, 14.445], [2.782, 6.094, 11.709], [1.352, 7.004, 6.237], [7.817, 1.752, 6.0], [5.42, 7.312, 5.15], [9.778, 3.491, 6.285], [0.352, 0.836, 9.706], [3.579, 0.453, 5.794], [10.241, 0.734, 12.274], [2.006, 3.444, 6.175], [4.842, 8.552, 11.134], [9.753, 10.49, 5.643], [1.272, 7.04, 7.871], [9.254, 4.795, 12.414], [5.799, 8.831, 5.716], [6.227, 8.35, 11.969], [2.869, 7.014, 5.689], [4.478, 1.984, 12.286], [7.788, 0.97, 8.766], [6.238, 1.427, 8.555], [0.658, 9.84, 6.139], [8.702, 4.664, 9.762], [2.009, 0.063, 5.585], [10.489, 6.44, 10.023], [0.725, 9.852, 7.748], [7.655, 0.528, 10.301], [10.154, 9.579, 14.523], [3.978, 0.544, 7.372], [3.627, 3.347, 5.997], [0.548, 1.552, 11.138], [9.473, 8.99, 9.758], [5.976, 8.555, 7.309], [4.214, 4.76, 5.398], [7.401, 4.099, 7.508], [2.099, 1.204, 11.593], [1.24, 8.804, 10.311], [4.019, 1.735, 9.739], [7.911, 4.454, 13.407], [1.185, 5.899, 9.055], [9.309, 3.852, 11.033], [2.846, 9.686, 14.281], [0.362, 9.786, 9.294], [8.342, 2.702, 11.482], [4.566, 9.791, 5.233], [4.319, 6.324, 5.893], [0.3, 3.156, 10.927], [2.45, 5.773, 10.092], [6.841, 4.43, 22.318], [9.428, 2.677, 23.417], [4.178, 9.679, 23.41], [0.092, 6.107, 19.72], [9.43, 9.676, 23.414], [8.281, 0.93, 23.842], [5.432, 6.178, 21.834], [2.71, 6.179, 22.029], [1.594, 4.43, 22.321], [2.737, 4.389, 18.351], [1.387, 4.394, 20.161], [0.068, 9.569, 19.636], [9.427, 6.176, 23.416], [5.472, 4.432, 23.793], [6.536, 6.783, 17.802], [3.572, 2.317, 18.737], [0.221, 7.932, 23.783], [6.676, 7.972, 20.169], [1.163, 2.92, 17.89], [1.594, 7.93, 22.313], [1.512, 6.174, 18.262], [8.28, 4.43, 23.845], [3.261, 8.223, 16.556], [0.221, 4.425, 23.791], [0.656, 1.123, 16.087], [1.074, 0.893, 19.885], [2.656, 7.904, 18.509], [1.158, 3.28, 15.754], [8.716, 8.408, 16.561], [6.843, 7.925, 22.315], [1.184, 9.476, 17.947], [2.707, 2.682, 22.033], [1.397, 7.99, 20.184], [2.08, 2.501, 14.176], [6.146, 0.92, 20.237], [0.183, 2.672, 21.835], [2.282, 0.919, 18.058], [7.962, 6.176, 22.023], [6.308, 2.496, 17.979], [5.428, 2.688, 21.834], [6.844, 0.93, 22.315], [2.707, 9.68, 22.022], [5.251, 9.604, 19.791], [5.47, 0.931, 23.782], [7.848, 8.344, 18.3], [5.09, 7.082, 16.362], [8.281, 7.922, 23.842], [9.076, 10.247, 18.478], [7.957, 2.681, 22.028], [3.031, 7.933, 23.84], [2.95, 3.976, 16.304], [4.178, 2.681, 23.419], [6.621, 4.475, 20.194], [1.592, 0.929, 22.315], [4.97, 5.878, 14.864], [3.031, 0.928, 23.841], [9.377, 4.733, 19.226], [0.18, 9.681, 21.829], [5.472, 7.93, 23.786], [9.537, 10.204, 16.247], [5.44, 2.822, 19.657], [3.03, 4.433, 23.85], [4.179, 6.18, 23.419], [5.489, 6.144, 19.593], [5.43, 9.675, 21.826], [6.277, 9.642, 18.058], [3.463, 10.024, 19.003], [4.039, 6.163, 17.858], [0.187, 6.175, 21.836], [5.783, 2.163, 14.976], [0.221, 0.925, 23.789], [7.954, 9.677, 22.033], [5.888, 0.913, 16.8], [1.232, 0.439, 13.943], [6.424, 4.203, 12.739], [8.315, 9.912, 12.02], [9.416, 7.788, 19.476], [3.683, 0.409, 16.49], [10.183, 6.464, 13.778], [6.353, 2.417, 11.201], [3.759, 5.011, 12.45], [4.174, 7.751, 19.824], [4.09, 3.47, 14.075], [8.21, 3.152, 14.352], [10.296, 2.897, 19.629], [7.905, 0.84, 15.689], [7.195, 0.925, 13.098], [0.23, 4.848, 15.118], [9.616, 7.973, 12.103], [4.181, 4.549, 19.733], [5.676, 6.283, 12.938], [3.881, 7.386, 11.812]]}, "structure_after_r2SCAN": {"cell_angstrom": [10.5, 10.5, 29.0], "elements": "Si O Si O O Si Si O Si O O O O Si O Si O O O O Si O Si O O Si Si Si O O O O Si O O Si O O O Si O O O Si O Si O O O O O O O Si Si O O O O O O O Si Si Si O Si O O Si O O Hf Hf Hf Hf Hf O O O Hf Hf O Hf Hf O O O O O O Hf O O O O O O Hf Hf O Hf O O O O O O Hf O O O Hf O Hf O Hf Hf O O O O O Hf O Hf O O O O O Hf Hf O Hf Hf O O O O O O O O Tm Tm O Gd O O Gd Tm O O Gd O Gd O O O O O Tm O", "tags": "11110010100100000000010111100001010100101010001010110011000111111111001122212222211122112112121211111212111212122212112122121212122112212111212211111111111111111111", "positions_angstrom": [[7.223, 4.782, 8.989], [7.684, 6.052, 13.92], [3.604, 1.108, 11.193], [1.377, 6.528, 12.523], [0.617, 8.298, 5.642], [5.634, 7.336, 8.322], [3.391, 9.61, 15.399], [6.863, 6.361, 8.772], [10.282, 7.921, 10.61], [8.092, 10.269, 7.718], [0.619, 5.64, 5.777], [4.971, 8.079, 9.586], [3.835, 1.949, 5.151], [0.667, 4.243, 6.607], [4.625, 6.351, 7.496], [8.202, 0.136, 6.123], [4.425, 3.103, 7.393], [7.179, 9.641, 5.311], [0.771, 4.534, 8.206], [8.822, 2.155, 8.352], [4.677, 1.736, 8.231], [6.121, 4.026, 9.845], [8.435, 2.931, 6.985], [4.152, 10.073, 11.171], [4.885, 8.931, 15.29], [7.178, 1.894, 14.408], [2.697, 6.165, 11.696], [1.352, 7.004, 6.237], [7.817, 1.752, 6.0], [5.42, 7.312, 5.15], [9.778, 3.491, 6.285], [0.298, 0.883, 9.638], [3.579, 0.453, 5.794], [10.132, 0.784, 12.171], [2.006, 3.444, 6.175], [4.788, 8.582, 11.113], [9.753, 10.49, 5.643], [1.272, 7.04, 7.871], [9.219, 4.885, 12.386], [5.799, 8.831, 5.716], [6.162, 8.389, 11.969], [2.869, 7.014, 5.689], [4.368, 2.02, 12.278], [7.788, 0.97, 8.766], [6.238, 1.427, 8.555], [0.658, 9.84, 6.139], [8.688, 4.69, 9.733], [2.009, 0.063, 5.585], [10.443, 6.457, 9.98], [0.725, 9.852, 7.748], [7.651, 0.557, 10.306], [9.874, 9.562, 14.432], [3.978, 0.544, 7.372], [3.627, 3.347, 5.997], [0.484, 1.606, 11.064], [9.421, 9.007, 9.659], [5.976, 8.555, 7.309], [4.214, 4.76, 5.398], [7.401, 4.099, 7.508], [2.019, 1.214, 11.524], [1.164, 8.845, 10.322], [4.001, 1.748, 9.729], [7.881, 4.533, 13.362], [1.155, 5.905, 9.041], [9.279, 3.918, 11.027], [2.606, 9.735, 14.032], [0.317, 9.822, 9.273], [8.297, 2.78, 11.477], [4.566, 9.791, 5.233], [4.319, 6.324, 5.893], [0.265, 3.213, 10.903], [2.395, 5.809, 10.099], [6.115, 4.595, 22.053], [8.703, 2.842, 23.151], [3.452, 9.844, 23.144], [-0.558, 6.27, 19.457], [8.705, 9.841, 23.149], [7.556, 1.095, 23.577], [4.706, 6.342, 21.568], [1.984, 6.344, 21.764], [0.869, 4.595, 22.055], [2.083, 4.558, 18.14], [0.685, 4.568, 19.919], [-0.566, 9.71, 19.421], [8.702, 6.34, 23.15], [4.746, 4.597, 23.528], [5.933, 6.91, 17.643], [2.926, 2.446, 18.511], [-0.504, 8.097, 23.517], [5.986, 8.141, 19.942], [0.54, 3.116, 17.635], [0.869, 8.095, 22.047], [0.871, 6.329, 18.007], [7.554, 4.595, 23.579], [2.76, 8.378, 16.344], [-0.505, 4.59, 23.525], [0.41, 1.153, 15.994], [0.46, 1.014, 19.588], [2.031, 8.039, 18.239], [0.747, 3.385, 15.534], [8.232, 8.485, 16.441], [6.118, 8.089, 22.049], [0.429, 9.546, 17.63], [1.982, 2.846, 21.767], [0.748, 8.145, 19.922], [1.754, 2.574, 14.03], [5.438, 1.068, 19.974], [-0.543, 2.837, 21.569], [1.699, 1.062, 17.784], [7.236, 6.34, 21.757], [5.708, 2.719, 17.801], [4.703, 2.852, 21.568], [6.119, 1.094, 22.049], [1.982, 9.845, 21.756], [4.562, 9.734, 19.535], [4.745, 1.096, 23.516], [7.224, 8.483, 18.108], [4.549, 7.114, 16.197], [7.556, 8.087, 23.577], [8.426, 10.383, 18.321], [7.231, 2.846, 21.762], [2.305, 8.098, 23.574], [2.484, 4.092, 16.166], [3.452, 2.846, 23.154], [5.924, 4.638, 19.962], [0.866, 1.094, 22.05], [4.72, 5.846, 14.782], [2.305, 1.093, 23.575], [8.707, 4.939, 18.94], [-0.546, 9.846, 21.564], [4.746, 8.095, 23.52], [9.278, 10.144, 16.189], [4.74, 2.976, 19.426], [2.305, 4.598, 23.584], [3.454, 6.345, 23.153], [4.813, 6.284, 19.38], [4.705, 9.84, 21.561], [5.67, 9.764, 17.873], [2.764, 10.095, 18.702], [3.399, 6.292, 17.656], [-0.539, 6.34, 21.57], [5.657, 2.313, 14.86], [-0.504, 1.089, 23.523], [7.228, 9.842, 21.767], [5.573, 1.073, 16.642], [0.993, 0.501, 13.851], [6.396, 4.255, 12.692], [8.188, 9.896, 12.036], [8.759, 7.947, 19.306], [3.359, 0.526, 16.268], [10.053, 6.724, 13.78], [6.299, 2.45, 11.204], [3.67, 5.05, 12.389], [3.504, 7.895, 19.58], [3.837, 3.509, 13.998], [8.16, 3.222, 14.328], [9.578, 3.047, 19.312], [7.711, 0.949, 15.68], [7.105, 1.019, 13.071], [-0.099, 5.004, 15.036], [9.484, 7.987, 11.99], [3.494, 4.697, 19.524], [5.599, 6.298, 12.906], [3.814, 7.432, 11.791]]}, "notes_on_the_results": {"known_limit": "Where our DFT code holds a lanthanide's 4f shell in the core, it uses pslibrary's PAW files with an added f projector. That projector was set by agreement with VASP, so a repeat in VASP isn't wholly independent. "}, "run_times": ["melt and quench of 2 cells with the learned potential PET-MAD, 64 runs (164 atoms): 3,252 to 5,712 s each on 4 vCPUs (AMD EPYC, Intel Xeon).", "r²SCAN relaxation in VASP, 128 runs (164 atoms): 1,380 to 11,804 s each on 16 vCPUs (AMD EPYC, Intel Xeon).", "HSE06 single point in VASP, 4 runs (164 atoms): 1,364 to 2,276 s each on 16 vCPUs (AMD EPYC)."]}